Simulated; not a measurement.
{"formula": "RhAuSn4", "space_group": "Pbam", "property": "plasma frequency and Fermi velocity", "method": {"name": "r²SCAN", "program": "The DFT code and BoltzTraP2 26.3.1", "known_error": "In our tests on 28 metals, its plasma frequencies missed the measured ones by 13% in the median and were mostly too high, most of all in the magnets Fe and FeSn, at 1.7 and 2.6 times the measured."}, "notes": ["BoltzTraP2 interpolated the bands from 6500 irreducible k-points. The sums over the Fermi surface are at 300 K, without spin–orbit coupling. The plasma frequency is Drude's, unscreened. All electrons are taken to have one mean free path λ, which isn't calculated. Correlations that make electrons heavier are left out.", "The remaining notes are on the crystal's structure and ground state.", "r²SCAN puts grey tin, the reference for Sn, about 0.1 eV per atom too far below white tin, the metal (against the real difference in Mehl et al., arXiv:2010.07168). So a metal's formation energy can be about 0.1 eV too high for each Sn atom, as our fit to measured intermetallics also finds, with a wide scatter. That changes its energy above the hull only where elemental Sn is a competing phase."], "caution": "The crystal's structure or ground state is in some doubt; see the notes after the results.", "values": {"plasma_frequency_eV": 3.8, "rms_fermi_velocity_1e5_m_per_s": 6.08, "resistivity_times_mean_free_path_1e-16_ohm_m2": 22.2, "lowest_plasma_frequency_eV": 3.74, "highest_plasma_frequency_eV": 3.89, "resistivity_times_mean_free_path_along_best_axis_1e-16_ohm_m2": 20.7, "resistivity_times_mean_free_path_along_worst_axis_1e-16_ohm_m2": 23.4}, "structure": {"cell": {"a": 7.22, "b": 7.3, "c": 5.089}, "sites": [["Rh", "2a", 0, 0, 0], ["Au", "2d", 0, 0.5, 0.5], ["Sn", "4g", 0.1559, 0.3578, 0], ["Sn", "4h", 0.1455, 0.1282, 0.5]], "relaxed_in": "r²SCAN", "starting_structure": "a calculated one from the Alexandria database"}, "ground_state": {"method": "r²SCAN", "program": "dft", "energy_above_hull_meV_per_atom": 90, "magnetic_order": "none"}, "notes_on_the_results": {"notes": ["The plasma frequency is 3.89 eV along c, 3.78 along b and 3.74 along a, with a root mean square of 3.80. On their own k-mesh, these sums have 0.33 states per eV and atom at the Fermi level.", "The resistivity times λ is 20.7 × 10⁻¹⁶ Ω m² along c, 22.7 along b and 23.4 along a, with a harmonic mean of 22.2.", "The remaining notes are on the crystal's structure and ground state.", "Another structure of this formula, one from Alexandria in space group P4/mmm, lies 66 meV per atom below the crystal."]}, "run_times": {"this_property": ["r²SCAN single point with band energies, 16 runs (12 atoms, 160 k-points): from 14 s (bands at 60 k-points) to 2.1 min (bands at 1,177 k-points) on 16 vCPUs (Intel Xeon), summing to 14 min.", "BoltzTraP2, band interpolation and Boltzmann transport, 5 runs (12 atoms, 7 bands): from 4 s (60 irreducible k-points) to 43 s (2,353 irreducible k-points) on 4 vCPUs (AMD EPYC), summing to 71 s.", "BoltzTraP2, band interpolation and Boltzmann transport (12 atoms, 7 bands, 6,500 irreducible k-points): 2.1 min on 32 vCPUs (AMD EPYC).", "Together these used 4.9 vCPU-hours."]}}